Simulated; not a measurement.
{"formula": "NH4ScAs2O7", "space_group": "P2_1/c", "property": "point defect", "of": {"defect": "H vacancy", "site": ["H", "4e", 0.2967, 0.1964, 0.1214]}, "method": {"name": "DD-RSH-CAM supercell at one k-point, with the atoms held where r²SCAN left them after a search in PBEsol, and corrected for its size", "program": "VASP 6.6.1, with our DFT code for the band gap and the permittivities, and pydefect 0.10.1 for the correction"}, "notes": ["Only the nearest neighbours are listed, so longer bonds may be left out.", "The study in r²SCAN has these doubts, which the hybrid hasn't tested. A second hole may bond the N that has lost its H to a neighbouring anion, and the search began from few such forms, if any. In our runs in r²SCAN, over fifteen H vacancies on O or N relaxed to such a bond, and most of those were positive up to 1 or 2 eV above the valence-band top. So here a stable positive charge may be missing, or its level too low.", "In our tests on nine oxides of Zn, Cd or main-group metals, DD-RSH-CAM's gap was always wider than the measured one, by 0.7 eV on average. So this gap may be too wide, and levels may lie nearer one edge or both than is given.", "The remaining notes are on the crystal's structure and ground state.", "The gap in r²SCAN is typically 20 to 30% too narrow, by our tests."], "caution": "Some of these results are doubtful; see the notes after them.", "values": {"host_band_gap_eV": 8.52, "stable_charges": [0, -1], "further_charges_may_be_stable": true, "transition_levels": [{"charges": "0/-1", "above_valence_band_eV": 4.26, "below_conduction_band_eV": 4.26}]}, "structure": {"cell": {"a": 7.826, "b": 10.795, "c": 8.851, "beta": 107.8}, "sites": [["N", "4e", 0.1793, 0.1552, 0.0542], ["H", "4e", 0.1075, 0.1221, 0.1264], ["H", "4e", 0.0989, 0.2122, -0.0314], ["H", "4e", 0.2113, 0.08, -0.0023], ["H", "4e", 0.2967, 0.1964, 0.1214], ["Sc", "4e", 0.238, 0.6055, 0.2591], ["As", "4e", 0.1321, 0.5937, 0.8298], ["As", "4e", 0.4411, 0.6332, 0.6915], ["O", "4e", 0.0054, 0.5153, 0.2749], ["O", "4e", 0.0822, 0.7315, 0.741], ["O", "4e", 0.1467, 0.5964, 0.019], ["O", "4e", 0.306, 0.6121, 0.5075], ["O", "4e", 0.3435, 0.5493, 0.8156], ["O", "4e", 0.3582, 0.0691, 0.776], ["O", "4e", 0.4591, 0.7199, 0.2565]], "relaxed_in": "r²SCAN", "starting_structure": "a measured one from the Crystallography Open Database"}, "ground_state": {"method": "r²SCAN", "program": "our DFT code", "energy_above_hull_meV_per_atom": 20, "magnetic_order": "none"}, "notes_on_the_results": {"notes": ["The perfect crystal gains by a distortion that a defect or a carrier set off in another calculation, so it is probably unstable at 0 K, and these numbers are for the undistorted form.", "Charges from +1 to −1 were calculated, in a supercell of 120 atoms whose images lie 9.9 Å apart. There, at one mean-value k-point, away from Γ, VASP relaxed eight defect structures with PBEsol, and then, with r²SCAN, the best at each charge that the defect held. A relaxation stops, often at its first step in the second functional, once it is predicted to gain under 4 meV more in the first or 8 meV in the second, and that gain is counted. One that runs out of steps may have up to 50 meV left. The size correction (after Kumagai and Oba) uses a static permittivity of 7.8 to 8.7 by axis. Of three sites it is on the one that is lowest at a charge of −1, by 0.03 and 0.13 eV in PBEsol. Its other charges were started only there, and on another site its levels may differ. Of the four sites that H has, only three were calculated.", "VASP then ran DD-RSH-CAM on three of the defect's structures and on the perfect cell, with the atoms held. Those are the states that were stable in r²SCAN or might become so, and the hybrid hasn't tested any other charge. The valence-band top is the perfect cell's highest level, moved by r²SCAN's step from its k-point to the true top, and the gap of 8.5 eV is DD-RSH-CAM's by our DFT code. DD-RSH-CAM's share of exact exchange falls from 100% at short range to 35% at long range, which is the inverse of the crystal's electronic permittivity, and is half way between at 0.4 Å.", "As the Fermi level rises through the gap, the defect's charge goes from 0 to −1. (0/−1) lies 4.26 eV above the valence-band top and 4.26 eV below the conduction-band bottom. No positive state was found to be stable in the gap.", "Counting from the valence-band top, the study from r²SCAN's energies, in HSE06's gap of 5.9 eV, has (0/−1) at 2.59 eV. That puts (0/−1) 3.31 eV below HSE06's conduction-band bottom.", "At a charge of −1, one H atom nearby moves 1.2 Å, to lie between two empty sites, and then has 1 N at 1.01 Å, while one other H atom moves 1.1 Å. At a charge of 0, with one unpaired electron and 86% of the atoms' spin on one N, its nearest N (at first 1.03 Å away) moves about 0.35 Å outwards.", "The remaining notes are on the crystal's structure and ground state.", "Learned potentials relaxed some other structures of this formula and put them higher, and DFT didn't calculate them, so one may still be lower."], "on_the_method": {"known_error": "This sort of defect wasn't checked systematically, but donors' levels deeper than 0.1 eV were 0.4 eV from measured ones on average, and anion vacancies' 0.2 eV."}}, "run_times": {"this_property": ["Our DFT code, r²SCAN DFPT permittivity and Born charges with their ground state (60 atoms, 16 k-points, further k-points of its own for the field's response): 48 s on 16 vCPUs (Intel Xeon).", "Our DFT code, RPA@r²SCAN dielectric matrix at one q-point with its ground state (60 atoms, 1 k-point, 2,970 empty bands, 100 eV screening cutoff): 2.4 min on 16 vCPUs (Intel Xeon).", "Our DFT code, DD-RSH-CAM single point (60 atoms, 8 k-points): 2.0 min on 32 vCPUs (Intel Xeon).", "Our DFT code, r²SCAN single point, 2 runs (60 atoms): 6 s (16 k-points) and 25 s (60 k-points) on 16 vCPUs.", "Our DFT code, HSE06 single point (60 atoms, 8 k-points): 3.4 min on 32 vCPUs (Intel Xeon).", "Our DFT code, r²SCAN single point with band energies (60 atoms, 36 k-points, bands at 4 k-points): 23 s on 16 vCPUs (Intel Xeon).", "Our DFT code, r²SCAN DFPT Γ-point phonons, permittivity and Born charges with their ground state (60 atoms, 16 k-points, further k-points of its own for the field's response): 6.0 min on 16 vCPUs (Intel Xeon).", "pydefect, finite-size charge corrections, 9 runs: 2 to 4 s each on 4 vCPUs, summing to 23 s.", "Its runs, timed or not, include those on the perfect crystal, and the semilocal search for the defect's structures."]}}